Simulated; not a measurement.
{"formula": "TiTcFeSb", "space_group": "F-43m", "property": "orbital make-up of the electronic states", "method": {"name": "r²SCAN, with Löwdin's projections of the states", "program": "our DFT code", "known_error": "In our tests on 61 crystals, our DFT code and VASP agreed within 0.05 eV on a centre and 1 point on a share nine times in ten, but another choice of orbitals often changes a share by 10 to 60% of itself, and typically moves a centre by 0.1 eV, or by 0.3 for an early metal's d and 0.7 for a metal's p."}, "notes": ["Our DFT code projects the states on free atoms' orbitals, made orthogonal by Löwdin's method, and our own script averages over energy, so counts and shares are approximate.", "A shell's centre is the mean energy of the middle 80% of its filled states, over all its element's atoms, and its marks are the means around their 10% and 90% points. Its count includes its share of the bonds, so a formally empty shell has one too.", "Energies are from the valence-band top, and states are counted down to −12 eV, or −17 for Ti 3d, Sb 5s and Sb 5p. A shell may have gaps between its marks, so its centre is a mean and needn't be a level. Weight in a distant band can pull a mark far out, and the centre too.", "The shares of the highest filled and the lowest empty state are means over any states that are degenerate with them. Those within 0.3 eV can differ, since a flatter band nearby can outweigh that state.", "The rest of the states lies in shells that aren't named, such as most elements' outer s, or in no orbital, as between the atoms. Most metals' empty p shells aren't projected on, so their neighbours' counts and shares take in part of that weight.", "These states are calculated without spin–orbit coupling, which would split Sb 5p.", "The remaining notes are on the crystal's structure and ground state.", "r²SCAN puts the magnetic metals Cr, Fe and Co too low in energy beside many of their compounds, so one that has been made can seem unstable, most of all where that element is among its competing phases."], "caution": "The crystal's structure or ground state is in some doubt; see the notes after the results.", "structure": {"cell": {"a": 6.152}, "sites": [["Ti", "4a", 0, 0, 0], ["Tc", "4c", 0.25, 0.25, 0.25], ["Fe", "4d", 0.75, 0.75, 0.75], ["Sb", "4b", 0.5, 0.5, 0.5]], "relaxed_in": "r²SCAN", "starting_structure": "a calculated one from the Open Quantum Materials Database"}, "values": {"filled_shells": {"Ti 3d": {"electrons_per_atom": 2.9, "centre_eV": -2.52, "lower_mark_eV": -5.5, "upper_mark_eV": -1.4}, "Tc 4d": {"electrons_per_atom": 6.6, "centre_eV": -2.57, "lower_mark_eV": -5.5, "upper_mark_eV": -1.1}, "Fe 3d": {"electrons_per_atom": 7.1, "centre_eV": -1.81, "lower_mark_eV": -3.6, "upper_mark_eV": -0.9}, "Sb 5s": {"electrons_per_atom": 1.4, "centre_eV": -11.43, "lower_mark_eV": -12.1, "upper_mark_eV": -8.6}, "Sb 5p": {"electrons_per_atom": 3.4, "centre_eV": -5.31, "lower_mark_eV": -6.8, "upper_mark_eV": -3.0}}, "shares_within_0.3_eV_of_the_valence_band_top_percent": {"Fe 3d": 46, "Tc 4d": 23, "Ti 3d": 20, "Sb 5p": 2, "the rest": 9}, "shares_within_0.3_eV_of_the_conduction_band_bottom_percent": {"Fe 3d": 55, "Ti 3d": 24, "Tc 4d": 14, "Sb 5p": 3, "Sb 5s": 1, "the rest": 3}, "shares_of_the_highest_filled_state_percent": {"Fe 3d": 40, "Ti 3d": 30, "Tc 4d": 19, "the rest": 11}, "shares_of_the_lowest_empty_state_percent": {"Ti 3d": 96, "the rest": 4}}, "ground_state": {"method": "r²SCAN", "program": "our DFT code", "energy_above_hull_meV_per_atom": 109, "magnetic_order": "none"}, "notes_on_the_results": {"notes": ["The remaining notes are on the crystal's structure and ground state.", "In r²SCAN, a gap as narrow as this crystal's is often half the real one, or less."]}, "run_times": {"this_property": ["Our DFT code, r²SCAN single point with density of states (4 atoms, 8×8×8 k-mesh, 16×16×16 k-mesh for the density of states): 19 s on 4 vCPUs (Intel Xeon)."]}}